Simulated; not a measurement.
{"formula": "CaNi2Cu4", "space_group": "I4/mmm", "property": "plasma frequency and Fermi velocity", "method": {"name": "r²SCAN", "program": "The DFT code and BoltzTraP2 26.3.1", "known_error": "In our tests on 28 metals, its plasma frequencies missed the measured ones by 13% in the median and were mostly too high, most of all in the magnets Fe and FeSn, at 1.7 and 2.6 times the measured."}, "notes": ["BoltzTraP2 interpolated the bands from 511 irreducible k-points. The sums over the Fermi surface are at 300 K, without spin–orbit coupling. The plasma frequency is Drude's, unscreened. All electrons are taken to have one mean free path λ, which isn't calculated. Correlations that make electrons heavier are left out."], "structure": {"cell": {"a": 6.218, "c": 4.806}, "sites": [["Ca", "2a", 0, 0, 0], ["Ni", "4d", 0, 0.5, 0.25], ["Cu", "8h", 0.3044, 0.3044, 0]], "relaxed_in": "r²SCAN", "starting_structure": "a calculated one from the Alexandria database"}, "values": {"plasma_frequency_eV": 4.19, "rms_fermi_velocity_1e5_m_per_s": 4.22, "resistivity_times_mean_free_path_1e-16_ohm_m2": 12.4, "lowest_plasma_frequency_eV": 3.57, "highest_plasma_frequency_eV": 4.47, "resistivity_times_mean_free_path_along_best_axis_1e-16_ohm_m2": 10.8, "resistivity_times_mean_free_path_along_worst_axis_1e-16_ohm_m2": 17.5}, "ground_state": {"method": "r²SCAN", "program": "dft", "energy_above_hull_meV_per_atom": 77, "magnetic_order": "none"}, "notes_on_the_results": {"notes": ["The plasma frequency is 4.47 eV in the ab plane and 3.57 along c, with a root mean square of 4.19. On their own k-mesh, these sums have 0.50 states per eV and atom at the Fermi level.", "The resistivity times λ is 10.8 × 10⁻¹⁶ Ω m² in the ab plane and 17.5 along c, with a harmonic mean of 12.4."]}, "run_times": {"this_property": ["r²SCAN single point with band energies, 2 runs (7 atoms, 8×8×8 k-mesh): 10 s (bands at 84 k-points) and 21 s (bands at 244 k-points) on 4 vCPUs (AMD EPYC).", "r²SCAN single point with band energies, 3 runs (7 atoms, 8×8×8 k-mesh): from 9 s to 9 s (both of those: bands at 320 k-points) on 16 vCPUs (AMD EPYC), summing to 27 s.", "BoltzTraP2, band interpolation and Boltzmann transport, 3 runs (7 atoms, 8 bands): from 9 s (84 irreducible k-points) to 12 s (511 irreducible k-points) on 4 vCPUs (AMD EPYC), summing to 30 s.", "Together these used 11 vCPU-minutes."]}}